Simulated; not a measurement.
{"formula": "HgGa4As4Se", "space_group": "R3m", "property": "point defect", "of": {"defect": "Si on Ga's site", "site": ["Ga", "3a", 0, 0, 0.3992]}, "method": {"name": "DD-RSH-CAM supercell at one k-point, with the atoms held where r²SCAN+rVV10 left them after a search in PBEsol, and corrected for its size", "program": "VASP 6.6.1, with our DFT code for the band gap and the permittivities, and pydefect 0.10.1 for the correction", "known_error": "Seventeen donors' levels were 0.19 eV from measured ones on average, but the six deeper than 0.1 eV were 0.4 off and the worst 1.7."}, "notes": ["Charges from +1 to −1 were calculated, in a supercell of 70 atoms whose images lie 10.7 Å apart. There, at one mean-value k-point, away from Γ, VASP relaxed 13 defect structures with PBEsol, and then, with r²SCAN+rVV10, the best at each charge that the defect held. A relaxation stops, often at its first step in the second functional, once it is predicted to gain under 4 meV more in the first or 8 meV in the second, and that gain is counted. One that runs out of steps may have up to 50 meV left. The size correction (after Kumagai and Oba) uses a static permittivity of 14.7 to 15.8 by axis. Of three sites it is on the one that is lowest at a charge of +1, by 0.08 and 0.14 eV in PBEsol. Its other charges were started only there, and on another site its levels may differ. Of the four sites that Ga has, only three were calculated.", "Only the nearest neighbours are listed, so longer bonds may be left out.", "A shallow level's depth isn't the hybrid's own, since the model takes its mass and permittivity from the study in r²SCAN.", "The remaining notes are on the crystal's structure and ground state.", "Without spin–orbit coupling, a narrow gap in r²SCAN+rVV10 of a compound of Sb, Te, Hg or Tl can be too wide as well as too narrow.", "With spin–orbit coupling a gap in r²SCAN+rVV10 is usually too narrow, so it needn't be nearer the real one than the gap without."], "values": {"host_band_gap_eV": 1.15, "stable_charges": [1, 0], "transition_levels": [{"charges": "+1/0", "above_valence_band_eV": 1.15, "below_conduction_band_eV": 0.0, "kind": "shallow donor"}]}, "structure": {"cell": {"a": 4.026, "c": 50.365}, "sites": [["Hg", "3a", 0, 0, 0], ["Ga", "3a", 0, 0, 0.1949], ["Ga", "3a", 0, 0, 0.3992], ["Ga", "3a", 0, 0, 0.5925], ["Ga", "3a", 0, 0, 0.7971], ["As", "3a", 0, 0, 0.0503], ["As", "3a", 0, 0, 0.2436], ["As", "3a", 0, 0, 0.4479], ["As", "3a", 0, 0, 0.8457], ["Se", "3a", 0, 0, 0.6402]], "relaxed_in": "r²SCAN+rVV10", "starting_structure": "a calculated one, made by putting other elements into a structure from the Materials Project or the Crystallography Open Database and relaxing it with the learned potential PET-OMat"}, "ground_state": {"method": "r²SCAN+rVV10", "program": "our DFT code", "energy_above_hull_meV_per_atom": 17, "magnetic_order": "none"}, "notes_on_the_results": {"notes": ["VASP then ran DD-RSH-CAM on two of the defect's structures and on the perfect cell, with the atoms held. Those are the states that were stable in r²SCAN or might become so, and the hybrid hasn't tested any other charge. The valence-band top is the perfect cell's highest level, moved by r²SCAN's step from its k-point to the true top, and the gap of 1.2 eV is DD-RSH-CAM's by our DFT code. These values leave out spin–orbit coupling, which narrows the ground state's gap by 0.11 eV. DD-RSH-CAM's share of exact exchange falls from 100% at short range to 8% at long range, which is the inverse of the crystal's electronic permittivity, and is half way between at 0.4 Å.", "As the Fermi level rises through the gap, the defect's charge goes from +1 to 0. (+1/0) is shallow: no deeper state of its electron was found, and a hydrogen-like model with a calculated band mass of 0.067 free-electron masses binds it by under 0.01 eV. No negative state was found to be stable in the gap.", "Counting from the valence-band top, the study from r²SCAN+rVV10's energies, in HSE06's gap of 1.0 eV, has (+1/0) shallow, under 0.01 eV from the conduction-band bottom by a hydrogen-like model.", "At a charge of +1, it has 4 As at 2.38 to 2.41 Å, where Ga had 4 As at 2.45 Å.", "At a charge of −1 the extra electrons spread widely from each of the search's usual starting structures that settled in PBEsol, whose conduction band lies too low. So four distorted starting structures were relaxed again at a k-point where that band lies 0.50 eV higher. The lowest structure that kept those electrons localised was relaxed in r²SCAN+rVV10 at the usual k-point, and kept them there too."]}, "run_times": {"this_property": ["Our DFT code, r²SCAN DFPT permittivity and Born charges with their ground state (10 atoms, 196 k-points, further k-points of its own for the field's response): 2.5 min on 16 vCPUs (AMD EPYC).", "Our DFT code, RPA@r²SCAN dielectric matrix at one q-point with its ground state (10 atoms, 4 k-points, 983 empty bands, 150 eV screening cutoff): 21 s on 16 vCPUs (AMD EPYC).", "Our DFT code, DD-RSH-CAM single point (10 atoms, 100 k-points): 1.9 min on 16 vCPUs (AMD EPYC).", "Our DFT code, r²SCAN single point, 2 runs (10 atoms): 11 s (49 k-points) and 15 s (196 k-points) on 4 vCPUs (AMD EPYC).", "Our DFT code, r²SCAN single point with band energies (10 atoms, 121 k-points, bands at 88 k-points): 20 s on 16 vCPUs (AMD EPYC).", "Our DFT code, r²SCAN single point with band energies (10 atoms, 121 k-points, bands at 3 k-points): 15 s on 4 vCPUs (AMD EPYC).", "Our DFT code, HSE06 single point (10 atoms, 100 k-points): 1.9 min on 16 vCPUs (AMD EPYC).", "Our DFT code, r²SCAN single point with band energies (10 atoms, 100 k-points, bands at 4 k-points): 12 s on 4 vCPUs (AMD EPYC).", "Our DFT code, r²SCAN DFPT Γ-point phonons, permittivity and Born charges with their ground state (10 atoms, 196 k-points, further k-points of its own for the field's response): 3.1 min on 16 vCPUs (AMD EPYC).", "pydefect, finite-size charge corrections, 14 runs: 2 to 3 s each on 4 vCPUs (AMD EPYC), summing to 31 s.", "Its runs, timed or not, include those on the perfect crystal, and the semilocal search for the defect's structures."]}}